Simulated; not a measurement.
{"formula": "CsPbBr3", "space_group": "Pnma", "property": "lattice thermal conductivity", "of": {"temperature_K": 600}, "method": {"name": "the phonons' Boltzmann equation with three-phonon, four-phonon and isotope scattering, and wave-like tunnelling between branches, on forces from r²SCAN+rVV10", "program": "The DFT code, phono3py 4.13 and FourPhonon 1.3, with our own scripts for the force constants", "known_error": "In our tests near 300 K, some in PBEsol, crystals that were too anharmonic for this method or had imaginary modes came out at 0.3 to 4 times the measured value."}, "notes": ["An element's sites are numbered in the order in which the structure lists them.", "Wavevectors q are in the reciprocal axes of the conventional cell.", "The vibrations are calculated without spin–orbit coupling, which can shift them with such heavy atoms.", "The remaining notes are on the crystal's structure and ground state.", "A real form can lie above another if it is made at high pressure or temperature. DFT can also misrank two forms, as r²SCAN puts rutile above anatase, and hcp Co above bcc.", "Without spin–orbit coupling, the gap in r²SCAN+rVV10 of a halide of Tl or Pb is typically about 10% too narrow.", "With spin–orbit coupling a gap in r²SCAN+rVV10 is usually too narrow, so it needn't be nearer the real one than the gap without."], "caution": "Some of these results are doubtful; see the notes after them.", "values": {"conductivity_W_per_m_K": null}, "structure": {"cell": {"a": 8.435, "b": 11.732, "c": 7.909}, "sites": [["Cs", "4c", 0.0725, 0.25, 0.4746], ["Pb", "4a", 0, 0, 0], ["Br", "4c", 0.4957, 0.25, 0.5696], ["Br", "8d", 0.196, 0.5361, 0.6892]], "relaxed_in": "r²SCAN+rVV10", "starting_structure": "a measured one from the Crystallography Open Database"}, "measured": ["The measured thermal conductivity of the lattice is 0.43 W/(m K), at room temperature, by scanning thermal microscopy, on a film of large crystals (quoted by Haeger et al., 2020).", "Defects scatter too, so a real sample's value tends to lie below a perfect crystal's."], "ground_state": {"method": "r²SCAN+rVV10", "program": "dft", "energy_above_hull_meV_per_atom": 14, "magnetic_order": "none"}, "notes_on_the_results": {"notes": ["The conductivity isn't settled, since in displacements as large as thermal motion's at 600 K the cubic forces are 47.7% of the harmonic ones, and we trust force constants of the lattice at rest only up to 30%. The fitted force constants give no imaginary phonon.", "Its phonons' widths are on average 48.4% of their frequencies, counting none as over 100%, where we trust this perturbation theory only up to 8%. Without four-phonon scattering, whose calculated rates are unsure once they are so high, the mean width would be 25.8%. The solution itself came to 0.23 W/(m K), as a mean over directions. That and the figures below may be far off, and count as no values. In our tests, crystals that were too anharmonic mostly came out at 0.4 to 0.9 times their measured conductivities, but CuI at 4 times. The force constants were fitted to the forces in 70 randomly displaced supercells, with Born charges found by perturbation theory with r²SCAN.", "By direction, the solution came to 0.25 W/(m K) along a, 0.23 along b and 0.22 along c.", "The heat capacity is 1.06 MJ/(m³ K). In displacements as large as classical thermal motion's, the cubic forces are 48% of the harmonic ones. The strongest bonds set that figure, which says little of a loosely held atom. Over all the modes, most of which carry little heat, the phonons' widths are on average 48.4% of their frequencies, and would be 25.8% without four-phonon scattering. Four-phonon collisions make 38% of the scattering of those that carry the heat.", "Half of the heat is carried by phonons below 76 cm⁻¹, and nine tenths below 115, in a spectrum that reaches 158. Half is carried by free paths of over 0.38 nm, in modes that hold 5.9% of the heat capacity. Half is carried by phonons that are faster than 1.2 km/s, and half by those that live longer than 0.23 ps. These medians follow whichever modes still carry the heat, so more scattering can raise them.", "By frequency, in steps of 20 cm⁻¹ from zero, the shares of the heat are 27, 12, 8, 4, 21, 22 and 5%, with 1% above 140. By branch, counted from the lowest at each wavevector, the first 6 carry 12, 9, 7, 2, 1 and 1%, and the other 54 together 69%.", "These are the 8 modes with the largest shares of the heat on this mesh of 315 wavevectors, each with its number of equivalent wavevectors, its frequency, speed and lifetime, and their joint share: branch 1 at q = (1/7, 1/5, 1/9), ×8, 8 cm⁻¹, 1.3 km/s, 3.5 ps, 1.9%; branch 3 at q = (1/7, 0, 0), ×2, 14 cm⁻¹, 2.4 km/s, 2.9 ps, 1.8%; branch 1 at q = (1/7, 0, 0), ×2, 7 cm⁻¹, 1.2 km/s, 11 ps, 1.7%; branch 1 at q = (1/7, 0, 1/9), ×4, 6 cm⁻¹, 1.4 km/s, 4.7 ps, 1.6%; branch 2 at q = (0, 1/5, 0), ×2, 6 cm⁻¹, 1.1 km/s, 9.4 ps, 1.4%; branch 2 at q = (1/7, 0, 1/9), ×4, 9 cm⁻¹, 1.1 km/s, 4.8 ps, 1.1%; branch 2 at q = (0, 1/5, 1/9), ×4, 10 cm⁻¹, 1.3 km/s, 3.5 ps, 1.1%; branch 3 at q = (1/7, 1/5, 0), ×4, 20 cm⁻¹, 2.3 km/s, 1.1 ps, 1.1%. The modes nearest Γ also stand for the longer waves that the mesh misses, so their shares, and those of the lowest frequencies, depend on the mesh. The four-phonon rates are sampled at random, so the lifetime and share of a mode that is scattered mostly that way can be far off.", "It would be 18% higher without four-phonon scattering, the same with one isotope of each element, and 1% lower by relaxation times, which treat every collision as resisting the flow. Tunnelling between modes gives 75% of it, or 0.18 W/(m K), which is left out of the shares of the heat above. In grains of 100 nm, whose walls scatter every phonon, it is 0.23 W/(m K), or 100% as much. That includes 0.18 W/(m K) of tunnelling, which was calculated again with the walls' scattering added to the modes' widths. Of the heat in those grains, tunnelling aside, half is carried below 80 cm⁻¹ and nine tenths below 115, and the lowest three branches carry 26%. With tunnelling, the conductivity within such a grain is 0.25 W/(m K) along a, 0.23 along b and 0.22 along c. Tunnelling isn't calculated again for the mean values without four-phonon scattering and with one isotope of each element, but is held at 0.18 W/(m K).", "By the fitted force constants, the lowest optical mode at Γ is 23 cm⁻¹, moving the atoms mostly along c, with 52% of its kinetic energy on Pb and 39% on Br (36% on Br2); and the lowest mode of the waves that double the cell, at q = (0, 1/2, 1/2), is 9 cm⁻¹, with 52% of its kinetic energy on Br (34% on Br1 and 18% on Br2), 38% on Cs and 11% on Pb. Under 40 cm⁻¹ the fit can be off by tens of cm⁻¹, and can hide a weak instability. A mode can be low because its atoms are heavy, so these shares needn't show which atom is held most loosely.", "At 600 K its phonons are strongly damped. Heat then also shifts their frequencies, which is left out, and can change the value by a third or more.", "In its harmonic spectrum, by frozen waves, a mode at Γ or on the zone's boundary is too soft, beside the calculation's noise, to be sure of its frequency or that it's real.", "The remaining notes are on the crystal's structure and ground state.", "The crystal lies 14 meV per atom above another structure of this formula, one from the Materials Project in space group Pnma too but with its atoms arranged differently."]}, "run_times": {"this_property": ["Drawing of randomly displaced supercells: 2 s on 4 vCPUs (AMD EPYC).", "r²SCAN+rVV10 single point, 74 runs: from 10 s (60 atoms, 2 k-points) to 44 s (80 atoms, 4 k-points) on 16 vCPUs (AMD EPYC), summing to 28 min.", "r²SCAN DFPT permittivity and Born charges with their ground state (20 atoms, 24 k-points, further k-points of its own for the field's response): 7 s on one H100 GPU.", "phono3py and FourPhonon, phonon Boltzmann transport with three-phonon scattering and randomly sampled four-phonon processes, after a fit of force constants to given forces (20 atoms, 315 three-phonon q-points): 5.3 min on 16 vCPUs (AMD EPYC).", "Together these used 9.0 vCPU-hours and 7 s of an H100."]}}